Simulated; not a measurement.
{"formula": "CaPbSn2S4", "space_group": "P2/m", "property": "Bader charges", "method": {"name": "r²SCAN+rVV10, with Bader's analysis of the density", "program": "our DFT code", "known_error": "In our tests on over 100 crystals, our DFT code's and VASP's mean charges of an element differed by 0.01 e in the median, and by about 0.3 e at most, in perchlorates, where our DFT code's match a calculation with all the electrons."}, "notes": ["Sites are numbered by element in the order of the structure's list, and are given only where an element's atoms differ by 0.05 e or more.", "A Bader charge is not an oxidation state: in a salt it's usually smaller, and in an alloy it also counts how the atoms share the space.", "Our own script averages the atoms' charges, and gives any maximum of the density on a bond between two like atoms of a non-metal or metalloid to those atoms.", "The values leave out spin–orbit coupling.", "The remaining notes are on the crystal's structure and ground state.", "The ground state's two gaps alone don't show whether spin–orbit coupling has inverted the bands.", "Without spin–orbit coupling, the gap in r²SCAN+rVV10 of a compound of Pb, Bi or Po can be far wider than the real one, as it is in PbTe and Bi₂Te₃.", "With spin–orbit coupling a gap in r²SCAN+rVV10 is usually too narrow, unless the bands are inverted, so it needn't be nearer the real one than the gap without."], "values": {"mean_charges_e": {"Ca": 1.51, "Pb": 1.0, "Sn": 1.09, "S": -1.17}, "charges_of_unlike_sites_e": {"S1": -1.13, "S2": -1.21}, "mean_basin_volumes_Å3": {"Ca": 13.7, "Pb": 24.0, "Sn": 22.2, "S": 28.7}}, "structure": {"cell": {"a": 7.128, "b": 4.102, "c": 7.134, "beta": 109.32}, "sites": [["Ca", "1a", 0, 0, 0], ["Pb", "1f", 0, 0.5, 0.5], ["Sn", "1e", 0.5, 0.5, 0], ["Sn", "1g", 0.5, 0, 0.5], ["S", "2m", 0.2524, 0, 0.76], ["S", "2n", 0.2462, 0.5, 0.2397]], "relaxed_in": "r²SCAN+rVV10", "starting_structure": "a calculated one from the Alexandria database"}, "ground_state": {"method": "r²SCAN+rVV10", "program": "our DFT code", "energy_above_hull_meV_per_atom": 76, "magnetic_order": "none"}, "run_times": {"this_property": ["Our DFT code, r²SCAN+rVV10 single point with Bader charges (8 atoms, 224 k-points): 24 s on 4 vCPUs (Intel Xeon)."]}}